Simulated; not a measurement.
{"formula": "NH4InBr4", "space_group": "I4_1/a", "property": "band gap", "method": {"name": "HSE06, without phonons or spin–orbit coupling, but for the values that name the coupling", "program": "dft", "known_error": "In our tests on crystals of molecules or rare-gas atoms, HSE06's gap was 2 to 4.6 eV narrower than our G₀W₀'s and 3.8 narrower than one measured band gap, though 0.3 above one edge of absorption."}, "structure": {"origin_choice": 2, "cell": {"a": 7.3, "c": 15.943}, "sites": [["N", "4a", 0, 0.25, 0.125], ["H", "16f", 0.0386, 0.1422, 0.1624], ["In", "4b", 0, 0.25, 0.625], ["Br", "16f", 0.1646, 0.4925, 0.7098]], "relaxed_in": "r²SCAN+rVV10", "starting_structure": "a calculated one, made by putting other elements into a structure from the Materials Project or the Crystallography Open Database and relaxing it with the learned potential PET-OMat"}, "values": {"band_gap_eV": 4.01, "gap_type": "direct", "valence_top_at": "Γ", "conduction_bottom_at": "Γ", "least_direct_gap_eV": 4.01, "band_gap_with_spin_orbit_eV": 3.92}, "ground_state": {"method": "r²SCAN+rVV10", "program": "dft", "energy_above_hull_meV_per_atom": 8, "band_gap_eV": 3.28, "magnetic_order": "none"}, "notes_on_the_results": {"notes": ["The gap with spin–orbit coupling is HSE06's, less the 0.09 eV that the coupling takes from the gap in r²SCAN on this structure."]}, "run_times": {"this_property": ["HSE06 single point with band energies (20 atoms, 16 k-points, bands at 3 k-points): 22 s on 16 vCPUs (Intel Xeon).", "r²SCAN single point (20 atoms, 32 k-points): 11 s on 4 vCPUs (Intel Xeon).", "r²SCAN single point (20 atoms, 5×5×5 k-mesh): 7 s on 16 vCPUs (Intel Xeon).", "r²SCAN single point with band energies (20 atoms, 32 k-points, bands at 24 k-points): 7 s on 16 vCPUs (Intel Xeon).", "r²SCAN single point with band energies (20 atoms, 32 k-points, bands at 3 k-points): 11 s on 4 vCPUs (Intel Xeon).", "r²SCAN+SOC single point with band energies (20 atoms, 32 k-points, with a search for the band edges over many further k-points): 15 s on 16 vCPUs (Intel Xeon).", "Together these used 15 vCPU-minutes.", "Of these, the runs added for a study of the band edges with spin–orbit coupling (methods run: r²SCAN, r²SCAN+SOC) used 9.2 vCPU-minutes.", "A calculation may also rest on runs that weren't added for it."]}}